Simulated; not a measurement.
{"formula": "Na3Y2PuO6", "space_group": "C2/m", "property": "effective masses", "method": {"name": "r²SCAN without spin–orbit coupling or phonons, as the bare bands' conductivity masses, averaged over each edge's carriers at 300 K", "program": "The DFT code and BoltzTraP2 26.3.1"}, "notes": ["A carrier's mass is the harmonic mean over directions.", "The distance to the next band is the least at one k-point, among the states within 0.1 eV of the edge.", "The masses are averaged over magnetic domains.", "The moments are held in their order, which a real crystal may have lost at 300 K. Another order, even of nearly the same energy, can halve or double a heavy mass.", "Values are capped at 50 mₑ. A heavier mass is only rough, and the interpolation's noise can make it far too light.", "In reality an actinide's 5f bands are much changed by spin–orbit coupling and by correlation, which are left out, so the figures for any edge that is made of them are only a rough guide.", "The remaining notes are on the crystal's structure and ground state.", "A partly filled 5f shell has several states in r²SCAN, and a calculation can end in one that is up to 0.1 eV per atom above the lowest, with another gap and another ranking of the magnetic orders.", "r²SCAN puts the filled 5f levels of plutonium too high and the empty ones too low, so the real gap may be much wider than r²SCAN's, as it was by 1.5 to 2 eV in our tests of three dioxides.", "With spin–orbit coupling a gap in r²SCAN is usually too narrow, so it needn't be nearer the real one than the gap without.", "r²SCAN can choose the wrong magnetic order, or give one to a crystal that really has none."], "caution": "Some of these results are doubtful; see the notes after them.", "structure": {"cell": {"a": 5.99, "b": 10.319, "c": 5.869, "beta": 110.07}, "sites": [["Na", "2a", 0, 0, 0], ["Na", "4g", 0, 0.3302, 0], ["Y", "4h", 0, 0.1661, 0.5], ["Pu", "2d", 0, 0.5, 0.5], ["O", "4i", 0.2295, 0, 0.7163], ["O", "8j", 0.2432, 0.3293, 0.7141]], "relaxed_in": "r²SCAN", "starting_structure": "a calculated one from the Alexandria database"}, "values": {"electron_mass_mₑ": "over 50", "electron_masses_by_direction_mₑ": {"along b": 29, "at 8° from the normal to the bc plane": "over 50", "at 8° from c": "over 50"}, "electron_density_of_states_mass_mₑ": 20, "effective_density_of_conduction_states_at_300_K_per_cm3": 2.3e+21, "distance_to_the_next_conduction_band_of_its_spin_eV": 0.21, "hole_mass_mₑ": "over 50", "hole_masses_by_direction_mₑ": {"along b": "over 50", "at 2° from a": "over 50", "at 2° from the normal to the ab plane": "over 50"}, "hole_density_of_states_mass_mₑ": 24, "effective_density_of_valence_states_at_300_K_per_cm3": 2.9e+21, "distance_to_the_next_valence_band_of_its_spin_eV": 0.08}, "ground_state": {"method": "r²SCAN", "program": "dft", "energy_above_hull_meV_per_atom": 17, "magnetic_order": "antiferromagnetic"}, "notes_on_the_results": {"notes": ["Electrons: 28.6 mₑ along b, 62 at 8° from the normal to the bc plane and 230 at 8° from c, with a harmonic mean of 54. Their density-of-states mass, with all bands and valleys, is 20.2 mₑ. At the edge's own wavevector, the next band of its spin lies 0.34 eV higher. Among the states within 0.1 eV of the edge, that vertical distance falls to about 0.21 eV.", "Holes: 140 mₑ along b, 260 at 2° from a and 470 at 2° from the normal to the ab plane, with a harmonic mean of 230. Their density-of-states mass, with all bands and valleys, is 23.7 mₑ. At the edge's own wavevector, the next band of its spin lies 0.16 eV lower. Among the states within 0.1 eV of the edge, that vertical distance falls to about 0.08 eV.", "The gap of these bands, 1.17 eV, is well under HSE06's, 2.95, so their edges may be other states than the real ones, or have other shapes.", "The magnetic cell is twice as large as the crystal's primitive cell. That folds the bands, so the next band can be the same one, brought from another wavevector.", "The remaining notes are on the crystal's structure and ground state.", "The ground state's moments on plutonium are the spins alone, without the orbital moments that spin–orbit coupling brings. The real moments on plutonium, and their order, may be quite different, or they may vanish."], "on_the_method": {"known_error": "We have no test on magnets or on bands as narrow as its electrons' and holes', whose masses depend strongly on the functional, and whose real carriers often hop as small polarons."}}, "run_times": {"this_property": ["r²SCAN single point with band energies, 4 runs (24 atoms, 144 k-points, spin-polarised): from 3.5 min (bands at 76 k-points) to 7.0 min (bands at 320 k-points) on 16 vCPUs (Intel Xeon), summing to 21 min.", "BoltzTraP2, band interpolation and Boltzmann transport (24 atoms, 12 bands, 110 irreducible k-points): 7 s on 4 vCPUs (AMD EPYC).", "Together these used 5.6 vCPU-hours."]}}